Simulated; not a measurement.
{"formula": "RbBeF3", "space_group": "P2_12_12_1", "property": "lattice thermal conductivity", "of": {"temperature_K": 300}, "method": {"name": "the phonons' Boltzmann equation with three-phonon, four-phonon and isotope scattering, and wave-like tunnelling between branches, on forces from r²SCAN", "program": "The DFT code, phono3py 4.13 and FourPhonon 1.3, with our own scripts for the force constants", "known_error": "In our tests near 300 K, some in PBEsol, crystals that were too anharmonic for this method or had imaginary modes came out at 0.3 to 4 times the measured value."}, "notes": ["The crystal is taken as perfectly ordered, and any mixing of its elements on one kind of site, as in a solid solution, would usually lower the conductivity, and greatly if their masses differ widely.", "An element's sites are numbered in the order in which the structure lists them.", "Wavevectors q are in the reciprocal axes of the conventional cell.", "The remaining notes are on the crystal's structure and ground state.", "The gap of a halide in r²SCAN is typically 25 to 35% too narrow, by our tests."], "caution": "Some of these results are doubtful; see the notes after them.", "structure": {"cell": {"a": 4.612, "b": 5.71, "c": 12.288}, "sites": [["Rb", "4a", 0.2285, 0.1934, 0.3577], ["Be", "4a", 0.1679, 0.7869, 0.57], ["F", "4a", 0.1705, 0.2761, 0.9593], ["F", "4a", 0.2312, 0.6016, 0.6546], ["F", "4a", 0.237, 0.0366, 0.6018]], "relaxed_in": "r²SCAN", "starting_structure": "a calculated one from the Materials Cloud three-dimensional crystals database, as copied in the data set Massive Atomic Diversity"}, "values": {"conductivity_W_per_m_K": null}, "ground_state": {"method": "r²SCAN", "program": "dft", "energy_above_hull_meV_per_atom": 0, "magnetic_order": "none"}, "notes_on_the_results": {"notes": ["The conductivity isn't settled, since at 300 K the calculated widths of its phonons are on average 32.9% of their frequencies, counting none as over 100%, and we trust this perturbation theory only up to 8%. Without four-phonon scattering, whose calculated rates are unsure once they are so high, the mean width would be 13.8%. The fitted force constants give no imaginary phonon.", "The solution itself came to 0.67 W/(m K), as a mean over directions. That and the figures below may be far off, and count as no values. In our tests, crystals that were too anharmonic mostly came out at 0.4 to 0.9 times their measured conductivities, but CuI at 4 times. The force constants were fitted to the forces in 70 randomly displaced supercells, with Born charges found by perturbation theory with r²SCAN.", "By direction, the solution came to 1.16 W/(m K) along a, 0.46 along b and 0.40 along c.", "The heat capacity is 1.99 MJ/(m³ K). In displacements as large as classical thermal motion's, the cubic forces are 20% of the harmonic ones. The strongest bonds set that figure, which says little of a loosely held atom. Over all the modes, most of which carry little heat, the phonons' widths are on average 32.9% of their frequencies, and would be 13.8% without four-phonon scattering. Four-phonon collisions make 37% of the scattering of those that carry the heat.", "Half of the heat is carried by phonons below 389 cm⁻¹, and nine tenths below 557, in a spectrum that reaches 1015 and whose widest gap runs from 735 to 799. Half is carried by free paths of over 1.1 nm, in modes that hold 6.3% of the heat capacity. Half is carried by phonons that are faster than 2.1 km/s, and half by those that live longer than 0.47 ps. These medians follow whichever modes still carry the heat, so more scattering can raise them. Those figures are of the mean over directions. In the worst one, half of the heat is carried by modes that hold 0.88% of the heat capacity, and the carriers' velocities have a median component that way of 0.98 km/s, and their lifetimes a median of 0.21 ps. In the best, those are 5.3%, 2.2 km/s and 0.50 ps.", "By frequency, in steps of 100 cm⁻¹ from zero, the shares of the heat are 12, 6, 8, 31, 25, 11 and 5%, with 2% above 700. By branch, counted from the lowest at each wavevector, the first 6 carry 2, 1, 1, 1, 2 and 0%, and the other 54 together 92%.", "These are the 8 modes with the largest shares of the heat on this mesh of 297 wavevectors, each with its number of equivalent wavevectors, its frequency, speed and lifetime, and their joint share: branch 5 at q = (1/11, 0, 1/3), ×4, 34 cm⁻¹, 3.2 km/s, 1.5 ps, 1.6%; branch 1 at q = (1/11, 0, 0), ×2, 11 cm⁻¹, 1.8 km/s, 6.0 ps, 0.9%; branch 50 at q = (1/11, 1/9, 0), ×4, 669 cm⁻¹, 10 km/s, 0.16 ps, 0.5%; branch 45 at q = (2/11, 1/9, 1/3), ×8, 488 cm⁻¹, 3.0 km/s, 0.59 ps, 0.4%; branch 41 at q = (2/11, 2/9, 1/3), ×8, 403 cm⁻¹, 2.5 km/s, 0.68 ps, 0.4%; branch 39 at q = (4/11, 4/9, 1/3), ×8, 372 cm⁻¹, 2.4 km/s, 0.80 ps, 0.4%; branch 45 at q = (2/11, 4/9, 1/3), ×8, 486 cm⁻¹, 3.0 km/s, 0.53 ps, 0.4%; branch 45 at q = (2/11, 2/9, 1/3), ×8, 487 cm⁻¹, 3.1 km/s, 0.51 ps, 0.4%. The modes nearest Γ also stand for the longer waves that the mesh misses, so their shares, and those of the lowest frequencies, depend on the mesh. The four-phonon rates are sampled at random, so the lifetime and share of a mode that is scattered mostly that way can be far off.", "It would be 53% higher without four-phonon scattering, the same with one isotope of each element, and 2% lower by relaxation times, which treat every collision as resisting the flow. Tunnelling between modes gives 55% of it, or 0.37 W/(m K), which is left out of the shares of the heat above. In grains of 100 nm, whose walls scatter every phonon, it is 0.67 W/(m K), or 100% as much. That includes 0.37 W/(m K) of tunnelling, which was calculated again with the walls' scattering added to the modes' widths. Of the heat in those grains, tunnelling aside, half is carried below 389 cm⁻¹ and nine tenths below 557, and the lowest three branches carry 4%. With tunnelling, the conductivity within such a grain is 1.15 W/(m K) along a, 0.46 along b and 0.40 along c. Tunnelling isn't calculated again for the mean values without four-phonon scattering and with one isotope of each element, but is held at 0.37 W/(m K).", "By the fitted force constants, the lowest optical mode at Γ is 20 cm⁻¹, with 51% of its kinetic energy on Rb and 44% on F (22% on F3 and 14% on F2); and the lowest mode of the waves that double the cell, at q = (0, 0, 1/2), is 19 cm⁻¹, moving the atoms mostly along b, with 54% of its kinetic energy on Rb and 40% on F (15% on F2 and 15% on F3). Under 40 cm⁻¹ the fit can be off by tens of cm⁻¹, and can hide a weak instability. A mode can be low because its atoms are heavy, so these shares needn't show which atom is held most loosely.", "At 300 K its phonons are strongly damped. Heat then also shifts their frequencies, which is left out, and can change the value by a third or more. The widths and the four-phonon share may be too high, and the conductivity too low, since the crystal has stiff bonds, with phonons up to 1015 cm⁻¹, and where such bonds swing, as in a molecular ion, this method can overstate four-phonon scattering.", "In its harmonic spectrum, by frozen waves, a mode at Γ or on the zone's boundary is too soft, beside the calculation's noise, to be sure of its frequency or that it's real."]}, "run_times": {"this_property": ["Drawing of randomly displaced supercells: 2 s on 4 vCPUs (AMD EPYC).", "r²SCAN single point, 52 runs: from 7 s (100 atoms, 2 k-points) to 15 s (100 atoms, 3 k-points) on 16 vCPUs (AMD EPYC), summing to 8.9 min.", "r²SCAN single point, 22 runs: from 11 s (60 atoms, 3 k-points) to 23 s (80 atoms, 2 k-points) on 4 vCPUs (AMD EPYC), summing to 6.3 min.", "r²SCAN DFPT permittivity and Born charges with their ground state (20 atoms, 36 k-points, further k-points of its own for the field's response): 12 s on 16 vCPUs (AMD EPYC).", "phono3py and FourPhonon, phonon Boltzmann transport with three-phonon scattering and randomly sampled four-phonon processes, after a fit of force constants to given forces (20 atoms, 297 three-phonon q-points): 5.4 min on 16 vCPUs (Intel Xeon).", "Together these used 4.3 vCPU-hours."]}}